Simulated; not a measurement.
{"formula": "CoNiSb6", "space_group": "C2/m", "property": "orbital make-up of the electronic states", "method": {"name": "r²SCAN, with Löwdin's projections of the states", "program": "our DFT code", "known_error": "In our tests on 61 crystals, our DFT code and VASP agreed within 0.05 eV on a centre and 1 point on a share nine times in ten, but another choice of orbitals often changes a share by 10 to 60% of itself, and typically moves a centre by 0.1 eV, or by 0.3 for an early metal's d and 0.7 for a metal's p."}, "notes": ["Our DFT code projects the states on free atoms' orbitals, made orthogonal by Löwdin's method, and our own script averages over energy, so counts and shares are approximate.", "A shell's centre is the mean energy of the middle 80% of its filled states, over all its element's atoms, and its marks are the means around their 10% and 90% points. Its count includes its share of the bonds, so a formally empty shell has one too.", "Energies are from the Fermi level, and states are counted down to −12 eV, or −17 for Sb 5s and Sb 5p. A shell may have gaps between its marks, so its centre is a mean and needn't be a level. Weight in a distant band can pull a mark far out, and the centre too.", "Densities of states are of both spins, and are converged to about 5%, except beside narrow peaks and in dips. Those at the Fermi level are averaged over about 0.1 eV, so beside a steep edge they take in its tail.", "The rest of the states lies in shells that aren't named, such as most elements' outer s, or in no orbital, as between the atoms. Most metals' empty p shells aren't projected on, so their neighbours' counts and shares take in part of that weight.", "These states are calculated without spin–orbit coupling, which would split Sb 5p.", "The remaining notes are on the crystal's structure and ground state.", "r²SCAN puts the magnetic metals Cr, Fe and Co too low in energy beside many of their compounds, so one that has been made can seem unstable, most of all where that element is among its competing phases."], "structure": {"cell": {"a": 12.863, "b": 9.122, "c": 9.12, "beta": 134.83}, "sites": [["Co", "4e", 0.25, 0.25, 0], ["Ni", "4f", 0.25, 0.25, 0.5], ["Sb", "4i", 0.1619, 0, 0.3207], ["Sb", "4i", 0.1671, 0, 0.0092], ["Sb", "8j", 0.0024, 0.3415, 0.8378], ["Sb", "8j", 0.1586, 0.1647, 0.6614]], "relaxed_in": "r²SCAN", "starting_structure": "a calculated one from the Materials Project"}, "values": {"filled_shells": {"Co 3d": {"electrons_per_atom": 8.1, "centre_eV": -2.14, "lower_mark_eV": -3.7, "upper_mark_eV": -1.3}, "Ni 3d": {"electrons_per_atom": 8.9, "centre_eV": -2.78, "lower_mark_eV": -4.0, "upper_mark_eV": -1.8}, "Sb 5s": {"electrons_per_atom": 1.7, "centre_eV": -9.74, "lower_mark_eV": -12.2, "upper_mark_eV": -5.1}, "Sb 5p": {"electrons_per_atom": 3.3, "centre_eV": -3.63, "lower_mark_eV": -7.9, "upper_mark_eV": -1.4}}, "states_at_the_fermi_level_per_eV_per_atom": 0.4, "mean_states_per_eV_per_atom_in_ranges_from_the_fermi_level": {"−1.5 to 0 eV": 0.38, "−0.3 to 0 eV": 0.38, "0 to 0.3 eV": 0.54, "0 to 1.5 eV": 0.51}, "shares_at_the_fermi_level_percent": {"Sb 5p": 41, "Co 3d": 23, "Ni 3d": 19, "Sb 5s": 13, "the rest": 4}, "states_at_the_fermi_level_per_eV_per_atom_of_its_element": {"Co 3d": 0.72, "Ni 3d": 0.61, "Sb 5s": 0.071, "Sb 5p": 0.22}}, "ground_state": {"method": "r²SCAN", "program": "our DFT code", "energy_above_hull_meV_per_atom": 16, "magnetic_order": "none"}, "notes_on_the_results": {"notes": ["Within 1.5 eV of the Fermi level the density of states, per eV and atom and averaged over about 0.1 eV, is highest (1.11) at the lower end of that range. Within 1.5 eV of the Fermi level it is lowest (0.001) at −0.60 eV."]}, "run_times": {"this_property": ["Our DFT code, r²SCAN single point with density of states (16 atoms, 6×6×6 k-mesh, 10×10×10 k-mesh for the density of states): 90 s on 16 vCPUs (AMD EPYC)."]}}